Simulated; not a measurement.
{"formula": "RbLuO2", "space_group": "P6_3/mmc", "property": "orbital make-up of the electronic states", "method": {"name": "r²SCAN, with Löwdin's projections of the states", "program": "our DFT code", "known_error": "In our tests on 61 crystals, our DFT code and VASP agreed within 0.05 eV on a centre and 1 point on a share nine times in ten, but another choice of orbitals often changes a share by 10 to 60% of itself, and typically moves a centre by 0.1 eV, or by 0.3 for an early metal's d and 0.7 for a metal's p."}, "notes": ["Our DFT code projects the states on free atoms' orbitals, made orthogonal by Löwdin's method, and our own script averages over energy, so counts and shares are approximate.", "A shell's centre is the mean energy of the middle 80% of its filled states, over all its element's atoms, and its marks are the means around their 10% and 90% points. Its count includes its share of the bonds, so a formally empty shell has one too.", "What a shell has below the lowest energy that is counted, as in the 2s bands of N, O and F, is left out, so its count can be short.", "Energies are from the valence-band top, and states are counted down to −12 eV, or −17 for Rb 4p. A shell may have gaps between its marks, so its centre is a mean and needn't be a level. Weight in a distant band can pull a mark far out, and the centre too.", "The shares of the highest filled and the lowest empty state are means over any states that are degenerate with them. Those within 0.3 eV can differ, since a flatter band nearby can outweigh that state.", "The d shell of Lu is wide enough to take in part of the neighbours' states, so its weight in the filled states can be too high.", "r²SCAN puts Lu's filled 4f levels too high, so their centre is too shallow, and their share of the highest filled states can be too high.", "These states are calculated without spin–orbit coupling, which would split Lu 4f and Rb 4p.", "The remaining notes are on the crystal's structure and ground state.", "The gap in r²SCAN is typically 20 to 30% too narrow, by our tests."], "caution": "Some of these results are doubtful; see the notes after them.", "values": {"filled_shells": {"Rb 4p": {"electrons_per_atom": 5.9, "centre_eV": -10.37, "lower_mark_eV": -11.3, "upper_mark_eV": -9.9}, "Lu 5d": {"electrons_per_atom": 1.3, "centre_eV": -2.15, "lower_mark_eV": -3.5, "upper_mark_eV": -1.1}, "Lu 4f": {"electrons_per_atom": 14.0, "centre_eV": -1.73, "lower_mark_eV": -2.1, "upper_mark_eV": -1.1}, "O 2p": {"electrons_per_atom": 5.1, "centre_eV": -1.62, "lower_mark_eV": -2.8, "upper_mark_eV": -0.4}}, "shares_within_0.3_eV_of_the_valence_band_top_percent": {"O 2p": 75, "Lu 4f": 21, "Lu 5d": 1, "the rest": 3}, "shares_within_0.3_eV_of_the_conduction_band_bottom_percent": {"Lu 5d": 42, "O 2p": 3, "the rest": 55}, "shares_of_the_highest_filled_state_percent": {"O 2p": 77, "Lu 4f": 21, "the rest": 2}, "shares_of_the_lowest_empty_state_percent": {"Lu 5d": 47, "O 2p": 2, "the rest": 51}}, "structure": {"cell": {"a": 3.399, "c": 12.961}, "sites": [["Rb", "2c", "1/3", "2/3", 0.25], ["Lu", "2a", 0, 0, 0], ["O", "4f", "1/3", "2/3", 0.5871]], "relaxed_in": "r²SCAN", "starting_structure": "a calculated one from the Alexandria database"}, "ground_state": {"method": "r²SCAN", "program": "our DFT code", "energy_above_hull_meV_per_atom": 0, "magnetic_order": "none"}, "notes_on_the_results": {"notes": ["The highest energy at which Rb 4p holds most of the states is −9.60 eV, and the next band begins 6.10 eV above that.", "The rest of the states lies in shells that aren't named, such as most elements' outer s, or in no orbital, as between the atoms. At the conduction-band bottom it is so large that the named shells are a poor description. Most metals' empty p shells aren't projected on, so their neighbours' counts and shares take in part of that weight."]}, "run_times": {"this_property": ["Our DFT code, r²SCAN single point with density of states (8 atoms, 243 k-points, 1,805-point k-mesh for the density of states): 8 s on 16 vCPUs (Intel Xeon)."]}}